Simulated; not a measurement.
{"formula": "YFeNiGe2", "space_group": "I-4m2", "property": "electric field gradients and quadrupole couplings", "method": {"name": "r²SCAN", "program": "our DFT code", "known_error": "In our tests on 74 crystals, none a known magnet or with a U, 83 quadrupole couplings lay typically 10% from the measured ones, but small ones can be far off, and in four salts with nearly degenerate d orbitals Fe's Mössbauer splittings were mostly 1.6 to 3 times too large."}, "notes": ["The gradients are for atoms at rest. Vzz is the tensor's principal value of largest size. A coupling is the size of eQVzz/h, for the isotope's tabulated quadrupole moment Q (Stone, IAEA, INDC(NDS)-0833, 2021).", "The gradient at Ni is less sure than the known error says. In our repeats of gradients over 0.3 × 10²¹ V/m² that passed our other checks, our DFT code's and VASP's sizes differed by over a quarter at 17 of 48 sites of Ni and 12 of 44 of Ir, against 4% of all others.", "The gradients are those of the magnetic state, whose order, uneven filling of the orbitals or slight distortion can give a site a gradient or an asymmetry that the structure's symmetry forbids. Where it makes a site's atoms differ, the largest is given. An NQR line leaves out the hyperfine field of that order, which would split it.", "The remaining notes are on the crystal's structure and ground state.", "r²SCAN puts the magnetic metals Cr, Fe and Co too low in energy beside many of their compounds, so one that has been made can seem unstable, most of all where that element is among its competing phases.", "r²SCAN can give a metal moments that are too large, or that the real one lacks, and can choose the wrong order."], "caution": "Some of these results are doubtful; see the notes after them.", "structure": {"cell": {"a": 4.052, "c": 9.943}, "sites": [["Y", "2a", 0, 0, 0], ["Fe", "2c", 0, 0.5, 0.25], ["Ni", "2d", 0, 0.5, 0.75], ["Ge", "4e", 0, 0, 0.3719]], "relaxed_in": "r²SCAN", "starting_structure": "a calculated one from the Open Quantum Materials Database"}, "values": {"sites": {"Y": {"Vzz_1e21_V_per_m2": -2.71, "asymmetry": 0.04}, "Fe": {"Vzz_1e21_V_per_m2": 1.93, "asymmetry": 0.11}, "Ni": {"Vzz_1e21_V_per_m2": 0.8, "asymmetry": 0.21, "isotope": "61Ni", "quadrupole_coupling_size_MHz": 3.12, "highest_NQR_line_MHz": 1.57}, "Ge": {"Vzz_1e21_V_per_m2": 8.46, "asymmetry": 0.49, "Vzz_axis": "along c (towards a neighbouring Ge)", "isotope": "73Ge", "quadrupole_coupling_size_MHz": 40.1, "highest_NQR_line_MHz": 6.55}}}, "ground_state": {"method": "r²SCAN", "program": "our DFT code", "energy_above_hull_meV_per_atom": 29, "magnetic_order": "antiferromagnetic"}, "notes_on_the_results": {"notes": ["By Löwdin's projections, Ge's p orbital along the axis of Vzz holds 0.97 electrons, and the two across it 1.15 each on average. These counts move charge from anions to cations, so they compare only between sites with like neighbours, and to about 0.03 electron. In our tests an imbalance of under 0.2 electron followed the gradient poorly.", "At Y, Fe and Ni, a coarser mesh of k-points may change the gradient by up to a quarter, or by 0.04 × 10²¹ V/m² where it is small."]}, "run_times": {"this_property": ["Our DFT code, r²SCAN single point with electric field gradients, 2 runs (10 atoms, spin-polarised): 1.8 min (1,152 k-points) and 3.2 min (2,400 k-points) on 16 vCPUs (AMD EPYC).", "Our DFT code, r²SCAN single point (10 atoms, 560 k-points, spin-polarised): 64 s on 16 vCPUs (AMD EPYC).", "Together these used 97 vCPU-minutes."]}}